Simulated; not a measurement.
{"material": "amorphous Al₀.₇P₀.₃O₁.₃₁N₀.₃₃ on GaN", "family": "amorphous insulators on GaN and silicon carbide", "design": {"channel": "GaN", "host": "Al", "guest": "P", "share": 0.3, "nitrogen": 0.2}, "what": "one periodic stack of amorphous Al₀.₇P₀.₃O₁.₃₁N₀.₃₃ and GaN(0001), with two interfaces", "formula": "Al35Ga120H18N138O72P15", "method": "Quenched from the melt with the learned potential PET-MAD, and partly relaxed in r²SCAN with the channel's inner planes held. The barriers use this stack's line-up, HSE06 edges for the channel, and dielectric-dependent PBE0 edges for the vibrating glass. The channel is two mirrored halves, whose backs are capped with hydrogen and face each other across a gap.", "check_against_measurements": {"summary": "Barriers for holes were compared with 18 photoemission values from three groups, mostly of simple oxides on GaN. A change of insulator within one group's values was 0.63 eV off, against 1.03 eV for predicting no change, but among the metal oxides alone it was hardly better than predicting no change. Barriers for electrons failed the same check (1.6 eV off, no better than no change), and oxynitrides, the interface's own dipole and the other properties are unchecked.", "properties": {"barrier for holes": {"bar": "missed, with an error in a change of 0.63 eV, where 0.5 was allowed and predicting no change gives 1.03", "least_change_taken_as_resolved": "0.65 eV"}}, "failed": {"barrier for electrons": "an error in a change of 1.63 eV, against a bar of 0.50 and 1.60 for predicting no change"}}, "known_limit": "Against 12 measured cases on GaN and SiC, ten of this method's conduction edges were within about 0.8 eV, as often high as low. MgO's was about 3 eV too low, and that of an oxide of Al and Ti 1.5 eV too high. So a change in the barrier for electrons between insulators was no better than predicting none.", "caveats": ["By our own rule, a cell is partly crystallised if its cations' strongest Bragg peak is over half a perfect crystal's. Glassy ones have 0.15 to 0.4 of it, and some lie between.", "The hybrid's gaps of these glasses can miss those of real films by about 2 eV either way. Silica's is 9.9 eV against a measured 8.9 (Afanas'ev and Stesmans, 2000), and MgO's barriers on GaN are 2.3 eV for holes and 0.1 for electrons, against a measured 1.2 and 2.8 (Supardan and colleagues, 2019)."], "against_photoemission": "This very pair wasn't compared. In the check's Al₂O₃ on GaN, the insulator's conduction edge over the channel's valence edge is 0.13 eV above the median of 3 series of measurements (whose values span 0.8 eV), and the barrier for holes is within 0.1 eV of the median of 2 series of measurements (whose values span 0.8 eV). Nitrogen moves the valence edge, and this design may miss by another amount.", "quench_ps": 13.8, "partly_crystallised": false, "strongest_bragg_peak_of_the_cations": 0.204, "barriers_ev": {"electrons": 2.768, "holes": 0.917}, "r2scan_gap_at_one_k_point_ev": 1.458, "largest_force_left_ev_angstrom": 0.067, "structure_from_learned_potential": {"lattice_angstrom": [[9.567, 5.524, 0.0], [-9.567, 5.524, 0.0], [0.0, 0.0, 47.485]], "sites_fractional": [["Ga", 0.0018, 0.4945, 0.5903], ["Ga", 0.1606, 0.8179, 0.5927], ["Ga", 0.0032, 0.9991, 0.5909], ["Ga", 0.1696, 0.333, 0.5892], ["Ga", 0.3364, 0.6689, 0.5887], ["Ga", 0.3323, 0.1627, 0.5898], ["Ga", 0.4983, 0.4974, 0.5912], ["Ga", 0.67, 0.8333, 0.5904], ["Ga", 0.5062, 0.9967, 0.5923], ["Ga", 0.6596, 0.3252, 0.5899], ["Ga", 0.8298, 0.662, 0.594], ["Ga", 0.8384, 0.1641, 0.5889], ["N", 0.1628, 0.6607, 0.5757], ["N", 0.3319, 0.9914, 0.5802], ["N", 0.166, 0.1639, 0.5765], ["N", 0.336, 0.4997, 0.577], ["N", 0.5064, 0.8357, 0.5766], ["N", 0.4966, 0.3314, 0.5766], ["N", 0.666, 0.6614, 0.5785], ["N", 0.8387, 0.9985, 0.5762], ["N", 0.6704, 0.1649, 0.5771], ["N", 0.8313, 0.4954, 0.5797], ["N", 0.9979, 0.8281, 0.5794], ["N", 0.0027, 0.3313, 0.5761], ["Ga", 0.1659, 0.6662, 0.5356], ["Ga", 0.3331, 0.9979, 0.5372], ["Ga", 0.1659, 0.166, 0.5357], ["Ga", 0.3341, 0.5001, 0.5359], ["Ga", 0.5015, 0.8345, 0.536], ["Ga", 0.4994, 0.3336, 0.5358], ["Ga", 0.6668, 0.6659, 0.5368], ["Ga", 0.8342, 0.9997, 0.5357], ["Ga", 0.6671, 0.1661, 0.536], ["Ga", 0.8333, 0.4999, 0.537], ["Ga", 0.9996, 0.8323, 0.5371], ["Ga", 0.0004, 0.3334, 0.5355], ["N", 0.0, 0.5, 0.5227], ["N", 0.1667, 0.8333, 0.5227], ["N", 0.0, 0.0, 0.5227], ["N", 0.1667, 0.3333, 0.5227], ["N", 0.3333, 0.6667, 0.5227], ["N", 0.3333, 0.1667, 0.5227], ["N", 0.5, 0.5, 0.5227], ["N", 0.6667, 0.8333, 0.5227], ["N", 0.5, 0.0, 0.5227], ["N", 0.6667, 0.3333, 0.5227], ["N", 0.8333, 0.6667, 0.5227], ["N", 0.8333, 0.1667, 0.5227], ["Ga", 0.0, 0.5, 0.4815], ["Ga", 0.1667, 0.8333, 0.4815], ["Ga", 0.0, 0.0, 0.4815], ["Ga", 0.1667, 0.3333, 0.4815], ["Ga", 0.3333, 0.6667, 0.4815], ["Ga", 0.3333, 0.1667, 0.4815], ["Ga", 0.5, 0.5, 0.4815], ["Ga", 0.6667, 0.8333, 0.4815], ["Ga", 0.5, 0.0, 0.4815], ["Ga", 0.6667, 0.3333, 0.4815], ["Ga", 0.8333, 0.6667, 0.4815], ["Ga", 0.8333, 0.1667, 0.4815], ["N", 0.1667, 0.6667, 0.468], ["N", 0.3333, 1.0, 0.468], ["N", 0.1667, 0.1667, 0.468], ["N", 0.3333, 0.5, 0.468], ["N", 0.5, 0.8333, 0.468], ["N", 0.5, 0.3333, 0.468], ["N", 0.6667, 0.6667, 0.468], ["N", 0.8333, 1.0, 0.468], ["N", 0.6667, 0.1667, 0.468], ["N", 0.8333, 0.5, 0.468], ["N", 0.0, 0.8333, 0.468], ["N", 1.0, 0.3333, 0.468], ["Ga", 0.1667, 0.6667, 0.4268], ["Ga", 0.3333, 1.0, 0.4268], ["Ga", 0.1667, 0.1667, 0.4268], ["Ga", 0.3333, 0.5, 0.4268], ["Ga", 0.5, 0.8333, 0.4268], ["Ga", 0.5, 0.3333, 0.4268], ["Ga", 0.6667, 0.6667, 0.4268], ["Ga", 0.8333, 1.0, 0.4268], ["Ga", 0.6667, 0.1667, 0.4268], ["Ga", 0.8333, 0.5, 0.4268], ["Ga", 0.0, 0.8333, 0.4268], ["Ga", 1.0, 0.3333, 0.4268], ["N", 0.0, 0.5, 0.4133], ["N", 0.1667, 0.8333, 0.4133], ["N", 0.0, 0.0, 0.4133], ["N", 0.1667, 0.3333, 0.4133], ["N", 0.3333, 0.6667, 0.4133], ["N", 0.3333, 0.1667, 0.4133], ["N", 0.5, 0.5, 0.4133], ["N", 0.6667, 0.8333, 0.4133], ["N", 0.5, 0.0, 0.4133], ["N", 0.6667, 0.3333, 0.4133], ["N", 0.8333, 0.6667, 0.4133], ["N", 0.8333, 0.1667, 0.4133], ["Ga", 0.0, 0.5, 0.3721], ["Ga", 0.1667, 0.8333, 0.3721], ["Ga", 0.0, 0.0, 0.3721], ["Ga", 0.1667, 0.3333, 0.3721], ["Ga", 0.3333, 0.6667, 0.3721], ["Ga", 0.3333, 0.1667, 0.3721], ["Ga", 0.5, 0.5, 0.3721], ["Ga", 0.6667, 0.8333, 0.3721], ["Ga", 0.5, 0.0, 0.3721], ["Ga", 0.6667, 0.3333, 0.3721], ["Ga", 0.8333, 0.6667, 0.3721], ["Ga", 0.8333, 0.1667, 0.3721], ["N", 0.1667, 0.6667, 0.3586], ["N", 0.3333, 1.0, 0.3586], ["N", 0.1667, 0.1667, 0.3586], ["N", 0.3333, 0.5, 0.3586], ["N", 0.5, 0.8333, 0.3586], ["N", 0.5, 0.3333, 0.3586], ["N", 0.6667, 0.6667, 0.3586], ["N", 0.8333, 1.0, 0.3586], ["N", 0.6667, 0.1667, 0.3586], ["N", 0.8333, 0.5, 0.3586], ["N", 0.0, 0.8333, 0.3586], ["N", 1.0, 0.3333, 0.3586], ["H", 0.3333, 1.0, 0.3371], ["H", 0.1667, 0.1667, 0.3371], ["H", 0.3333, 0.5, 0.3371], ["H", 0.5, 0.8333, 0.3371], ["H", 0.6667, 0.6667, 0.3371], ["H", 0.6667, 0.1667, 0.3371], ["H", 0.8333, 0.5, 0.3371], ["H", 0.0, 0.8333, 0.3371], ["H", 1.0, 0.3333, 0.3371], ["Ga", 0.9934, 0.5051, 0.9967], ["Ga", 0.1696, 0.8401, 0.002], ["Ga", 0.0008, 0.0064, 0.0015], ["Ga", 0.1698, 0.3371, 0.0028], ["Ga", 0.3301, 0.6683, 0.0008], ["Ga", 0.33, 0.1678, 0.0008], ["Ga", 0.5058, 0.5059, 0.9977], ["Ga", 0.6745, 0.8364, 0.9964], ["Ga", 0.4978, 0.0008, 0.9982], ["Ga", 0.6631, 0.3334, 0.0005], ["Ga", 0.836, 0.6741, 0.002], ["Ga", 0.8326, 0.169, 0.001], ["N", 0.1606, 0.6661, 0.0131], ["N", 0.3365, 0.0034, 0.0143], ["N", 0.1649, 0.1689, 0.0158], ["N", 0.3382, 0.5058, 0.013], ["N", 0.5031, 0.8344, 0.0113], ["N", 0.4979, 0.3359, 0.0128], ["N", 0.6693, 0.673, 0.0137], ["N", 0.8328, 0.0022, 0.0135], ["N", 0.6643, 0.1665, 0.0138], ["N", 0.8309, 0.5026, 0.0131], ["N", 0.0029, 0.841, 0.0143], ["N", 0.0003, 0.3416, 0.0115], ["Ga", 0.1652, 0.6657, 0.0545], ["Ga", 0.3347, 0.0009, 0.055], ["Ga", 0.1666, 0.1663, 0.0558], ["Ga", 0.3354, 0.5013, 0.0545], ["Ga", 0.5016, 0.8342, 0.0535], ["Ga", 0.4997, 0.3341, 0.0542], ["Ga", 0.6664, 0.6678, 0.0545], ["Ga", 0.8326, 0.9993, 0.0546], ["Ga", 0.6656, 0.1661, 0.0546], ["Ga", 0.8334, 0.5, 0.0545], ["Ga", 0.0006, 0.8347, 0.0553], ["Ga", 0.9997, 0.335, 0.0542], ["N", 0.0, 0.5, 0.0682], ["N", 0.1667, 0.8333, 0.0682], ["N", 0.0, 0.0, 0.0682], ["N", 0.1667, 0.3333, 0.0682], ["N", 0.3333, 0.6667, 0.0682], ["N", 0.3333, 0.1667, 0.0682], ["N", 0.5, 0.5, 0.0682], ["N", 0.6667, 0.8333, 0.0682], ["N", 0.5, 0.0, 0.0682], ["N", 0.6667, 0.3333, 0.0682], ["N", 0.8333, 0.6667, 0.0682], ["N", 0.8333, 0.1667, 0.0682], ["Ga", 0.0, 0.5, 0.1094], ["Ga", 0.1667, 0.8333, 0.1094], ["Ga", 0.0, 0.0, 0.1094], ["Ga", 0.1667, 0.3333, 0.1094], ["Ga", 0.3333, 0.6667, 0.1094], ["Ga", 0.3333, 0.1667, 0.1094], ["Ga", 0.5, 0.5, 0.1094], ["Ga", 0.6667, 0.8333, 0.1094], ["Ga", 0.5, 0.0, 0.1094], ["Ga", 0.6667, 0.3333, 0.1094], ["Ga", 0.8333, 0.6667, 0.1094], ["Ga", 0.8333, 0.1667, 0.1094], ["N", 0.1667, 0.6667, 0.1229], ["N", 0.3333, 1.0, 0.1229], ["N", 0.1667, 0.1667, 0.1229], ["N", 0.3333, 0.5, 0.1229], ["N", 0.5, 0.8333, 0.1229], ["N", 0.5, 0.3333, 0.1229], ["N", 0.6667, 0.6667, 0.1229], ["N", 0.8333, 1.0, 0.1229], ["N", 0.6667, 0.1667, 0.1229], ["N", 0.8333, 0.5, 0.1229], ["N", 0.0, 0.8333, 0.1229], ["N", 1.0, 0.3333, 0.1229], ["Ga", 0.1667, 0.6667, 0.1641], ["Ga", 0.3333, 1.0, 0.1641], ["Ga", 0.1667, 0.1667, 0.1641], ["Ga", 0.3333, 0.5, 0.1641], ["Ga", 0.5, 0.8333, 0.1641], ["Ga", 0.5, 0.3333, 0.1641], ["Ga", 0.6667, 0.6667, 0.1641], ["Ga", 0.8333, 1.0, 0.1641], ["Ga", 0.6667, 0.1667, 0.1641], ["Ga", 0.8333, 0.5, 0.1641], ["Ga", 0.0, 0.8333, 0.1641], ["Ga", 1.0, 0.3333, 0.1641], ["N", 0.0, 0.5, 0.1776], ["N", 0.1667, 0.8333, 0.1776], ["N", 0.0, 0.0, 0.1776], ["N", 0.1667, 0.3333, 0.1776], ["N", 0.3333, 0.6667, 0.1776], ["N", 0.3333, 0.1667, 0.1776], ["N", 0.5, 0.5, 0.1776], ["N", 0.6667, 0.8333, 0.1776], ["N", 0.5, 0.0, 0.1776], ["N", 0.6667, 0.3333, 0.1776], ["N", 0.8333, 0.6667, 0.1776], ["N", 0.8333, 0.1667, 0.1776], ["Ga", 0.0, 0.5, 0.2188], ["Ga", 0.1667, 0.8333, 0.2188], ["Ga", 0.0, 0.0, 0.2188], ["Ga", 0.1667, 0.3333, 0.2188], ["Ga", 0.3333, 0.6667, 0.2188], ["Ga", 0.3333, 0.1667, 0.2188], ["Ga", 0.5, 0.5, 0.2188], ["Ga", 0.6667, 0.8333, 0.2188], ["Ga", 0.5, 0.0, 0.2188], ["Ga", 0.6667, 0.3333, 0.2188], ["Ga", 0.8333, 0.6667, 0.2188], ["Ga", 0.8333, 0.1667, 0.2188], ["N", 0.1667, 0.6667, 0.2323], ["N", 0.3333, 1.0, 0.2323], ["N", 0.1667, 0.1667, 0.2323], ["N", 0.3333, 0.5, 0.2323], ["N", 0.5, 0.8333, 0.2323], ["N", 0.5, 0.3333, 0.2323], ["N", 0.6667, 0.6667, 0.2323], ["N", 0.8333, 1.0, 0.2323], ["N", 0.6667, 0.1667, 0.2323], ["N", 0.8333, 0.5, 0.2323], ["N", 0.0, 0.8333, 0.2323], ["N", 1.0, 0.3333, 0.2323], ["H", 0.3333, 1.0, 0.2537], ["H", 0.1667, 0.1667, 0.2537], ["H", 0.3333, 0.5, 0.2537], ["H", 0.5, 0.8333, 0.2537], ["H", 0.6667, 0.6667, 0.2537], ["H", 0.6667, 0.1667, 0.2537], ["H", 0.8333, 0.5, 0.2537], ["H", 0.0, 0.8333, 0.2537], ["H", 1.0, 0.3333, 0.2537], ["Al", 0.7914, 0.4291, 0.9352], ["N", 0.5887, 0.7995, 0.8051], ["O", 0.2659, 0.7848, 0.9186], ["O", 0.9772, 0.7576, 0.7984], ["P", 0.4097, 0.1127, 0.7412], ["Al", 0.6456, 0.5698, 0.6541], ["O", 0.7448, 0.2717, 0.9156], ["O", 0.2582, 0.6201, 0.8683], ["Al", 0.6394, 0.411, 0.7127], ["O", 0.0209, 0.7784, 0.8615], ["Al", 0.7793, 0.7005, 0.7442], ["O", 0.903, 0.1075, 0.9033], ["Al", 0.8411, 0.0352, 0.9397], ["O", 0.4317, 0.2897, 0.9057], ["O", 0.819, 0.9904, 0.7856], ["O", 0.8282, 0.2555, 0.8624], ["O", 0.8296, 0.8471, 0.8259], ["N", 0.8172, 0.4153, 0.7176], ["O", 0.0081, 0.0026, 0.6325], ["O", 0.0088, 0.0568, 0.9607], ["Al", 0.9737, 0.7264, 0.6565], ["P", 0.1716, 0.1762, 0.9525], ["Al", 0.9942, 0.8486, 0.8299], ["Al", 0.079, 0.1955, 0.8907], ["O", 0.3285, 0.898, 0.8643], ["O", 0.5838, 0.2767, 0.6264], ["O", 0.0996, 0.7423, 0.6301], ["N", 0.3979, 0.8078, 0.7715], ["O", 0.5562, 0.5344, 0.961], ["O", 0.6557, 0.7107, 0.6758], ["O", 0.9563, 0.5321, 0.9561], ["N", 0.4883, 0.999, 0.9573], ["N", 0.4149, 0.0719, 0.773], ["N", 0.9988, 0.5047, 0.8847], ["O", 0.7134, 0.2411, 0.6643], ["Al", 0.4641, 0.5585, 0.7274], ["N", 0.4434, 0.1656, 0.8619], ["O", 0.194, 0.5308, 0.919], ["Al", 0.8461, 0.1453, 0.7712], ["O", 0.4502, 0.722, 0.9232], ["P", 0.461, 0.0291, 0.8559], ["O", 0.6047, 0.323, 0.8116], ["O", 0.3316, 0.7057, 0.6246], ["N", 0.0021, 0.4337, 0.8298], ["O", 0.1841, 0.3405, 0.6292], ["O", 0.8188, 0.1554, 0.7336], ["Al", 0.1842, 0.8461, 0.8888], ["O", 0.209, 0.4812, 0.8051], ["N", 0.0803, 0.228, 0.8323], ["O", 0.0525, 0.1389, 0.7195], ["O", 0.3306, 0.2698, 0.8223], ["Al", 0.3273, 0.3303, 0.6445], ["O", 0.5902, 0.0413, 0.87], ["O", 0.6279, 0.5521, 0.7303], ["O", 0.8124, 0.152, 0.9622], ["O", 0.5566, 0.4666, 0.86], ["O", 0.5634, 0.0411, 0.6303], ["Al", 0.4997, 0.3283, 0.8371], ["O", 0.4874, 0.4811, 0.6324], ["O", 0.3306, 0.8004, 0.6775], ["O", 0.3007, 0.1714, 0.6276], ["N", 0.1762, 0.6586, 0.7194], ["Al", 0.5705, 0.1753, 0.7952], ["O", 0.825, 0.9795, 0.6795], ["N", 0.2767, 0.0204, 0.907], ["O", 0.8891, 0.1679, 0.6271], ["P", 0.7508, 0.8442, 0.7992], ["O", 0.1611, 0.1905, 0.9215], ["P", 0.2992, 0.6774, 0.9307], ["Al", 0.5598, 0.8794, 0.9407], ["Al", 0.6637, 0.1568, 0.9458], ["O", 0.0438, 0.5873, 0.7793], ["Al", 0.8602, 0.3826, 0.6814], ["O", 0.1643, 0.8451, 0.9627], ["N", 0.2807, 0.1306, 0.9624], ["O", 0.1285, 0.0229, 0.8244], ["Al", 0.0112, 0.7126, 0.9469], ["P", 0.4853, 0.741, 0.7802], ["N", 0.9368, 0.6862, 0.7444], ["Al", 0.027, 0.3229, 0.6449], ["P", 0.0732, 0.3448, 0.8143], ["N", 0.2055, 0.1619, 0.8706], ["O", 0.0323, 0.4739, 0.6288], ["O", 0.4727, 0.6226, 0.7624], ["O", 0.3684, 0.9654, 0.7219], ["P", 0.7885, 0.8264, 0.6895], ["O", 0.2133, 0.5531, 0.6723], ["O", 0.1792, 0.8388, 0.7658], ["P", 0.189, 0.1744, 0.8359], ["Al", 0.1397, 0.5975, 0.8115], ["Al", 0.2263, 0.2269, 0.7125], ["O", 0.4122, 0.6715, 0.7093], ["O", 0.2264, 0.7721, 0.8171], ["Al", 0.5823, 0.4397, 0.8937], ["Al", 0.7496, 0.1421, 0.8913], ["Al", 0.9275, 0.1625, 0.7048], ["O", 0.2835, 0.6621, 0.9626], ["O", 0.9093, 0.8047, 0.6811], ["Al", 0.1676, 0.0639, 0.6526], ["N", 0.7032, 0.8465, 0.9546], ["O", 0.7097, 0.8581, 0.6271], ["Al", 0.9812, 0.59, 0.7172], ["Al", 0.3341, 0.9085, 0.7956], ["O", 0.7768, 0.8286, 0.7214], ["O", 0.0239, 0.7441, 0.9111], ["P", 0.5796, 0.1679, 0.6473], ["O", 0.1948, 0.3146, 0.9652], ["O", 0.4785, 0.0256, 0.8222], ["N", 0.966, 0.2987, 0.6802], ["N", 0.5564, 0.2342, 0.73], ["Al", 0.3126, 0.9928, 0.9442], ["O", 0.7523, 0.7432, 0.7775], ["O", 0.7158, 0.1956, 0.7754], ["O", 0.1212, 0.3625, 0.882], ["O", 0.238, 0.2189, 0.674], ["O", 0.9941, 0.2791, 0.7865], ["Al", 0.2845, 0.8034, 0.7426], ["Al", 0.7284, 0.2531, 0.7387], ["O", 0.9649, 0.5856, 0.6776], ["P", 0.0263, 0.7136, 0.7726], ["O", 0.4555, 0.1107, 0.6679], ["Al", 0.1782, 0.6372, 0.6426], ["Al", 0.8463, 0.0024, 0.6413], ["O", 0.2879, 0.1295, 0.7315], ["Al", 0.91, 0.6234, 0.8842], ["O", 0.8104, 0.6442, 0.6342], ["N", 0.7436, 0.5492, 0.914], ["O", 0.8165, 0.4848, 0.856], ["P", 0.1494, 0.5099, 0.8858], ["P", 0.3362, 0.1557, 0.8877], ["P", 0.9057, 0.4124, 0.8571], ["Al", 0.7039, 0.6659, 0.9453], ["O", 0.6269, 0.4443, 0.6777], ["O", 0.6764, 0.3143, 0.962], ["O", 0.3453, 0.3972, 0.7181], ["O", 0.8641, 0.7121, 0.963], ["O", 0.1702, 0.928, 0.6702], ["Al", 0.3288, 0.9554, 0.6839], ["O", 0.6729, 0.0212, 0.9205], ["P", 0.2818, 0.6628, 0.6955]]}, "structure_after_r2scan": {"lattice_angstrom": [[9.567, 5.524, 0.0], [-9.567, 5.524, 0.0], [0.0, 0.0, 47.485]], "sites_fractional": [["Ga", 0.0031, 0.4947, 0.5911], ["Ga", 0.1605, 0.8171, 0.593], ["Ga", 0.0032, 0.9989, 0.5912], ["Ga", 0.1696, 0.3323, 0.5896], ["Ga", 0.3367, 0.6684, 0.5891], ["Ga", 0.3328, 0.1623, 0.5899], ["Ga", 0.4987, 0.4971, 0.5913], ["Ga", 0.6709, 0.8335, 0.5907], ["Ga", 0.5068, 0.9961, 0.5924], ["Ga", 0.6596, 0.3241, 0.5901], ["Ga", 0.83, 0.6612, 0.5943], ["Ga", 0.8393, 0.1644, 0.5894], ["N", 0.1632, 0.6605, 0.5759], ["N", 0.3325, 0.991, 0.5803], ["N", 0.1664, 0.1636, 0.5766], ["N", 0.336, 0.4991, 0.5772], ["N", 0.5067, 0.8352, 0.5767], ["N", 0.4973, 0.331, 0.5767], ["N", 0.6666, 0.6614, 0.5786], ["N", 0.8396, 0.9991, 0.5762], ["N", 0.671, 0.1645, 0.5771], ["N", 0.8318, 0.4946, 0.5799], ["N", 0.998, 0.8279, 0.5795], ["N", 0.0035, 0.3316, 0.5764], ["Ga", 0.1659, 0.6661, 0.5358], ["Ga", 0.3331, 0.9977, 0.5373], ["Ga", 0.1658, 0.1661, 0.5359], ["Ga", 0.334, 0.5001, 0.5361], ["Ga", 0.5015, 0.8344, 0.5361], ["Ga", 0.4995, 0.3336, 0.5359], ["Ga", 0.6669, 0.6659, 0.5369], ["Ga", 0.8344, 1.0, 0.5359], ["Ga", 0.6673, 0.1662, 0.5362], ["Ga", 0.8335, 0.4998, 0.5373], ["Ga", 0.9995, 0.8324, 0.5373], ["Ga", 0.0006, 0.3335, 0.5358], ["N", 0.0, 0.5, 0.5227], ["N", 0.1667, 0.8333, 0.5227], ["N", 0.0, 0.0, 0.5227], ["N", 0.1667, 0.3333, 0.5227], ["N", 0.3333, 0.6667, 0.5227], ["N", 0.3333, 0.1667, 0.5227], ["N", 0.5, 0.5, 0.5227], ["N", 0.6667, 0.8333, 0.5227], ["N", 0.5, 0.0, 0.5227], ["N", 0.6667, 0.3333, 0.5227], ["N", 0.8333, 0.6667, 0.5227], ["N", 0.8333, 0.1667, 0.5227], ["Ga", 0.0, 0.5, 0.4815], ["Ga", 0.1667, 0.8333, 0.4815], ["Ga", 0.0, 0.0, 0.4815], ["Ga", 0.1667, 0.3333, 0.4815], ["Ga", 0.3333, 0.6667, 0.4815], ["Ga", 0.3333, 0.1667, 0.4815], ["Ga", 0.5, 0.5, 0.4815], ["Ga", 0.6667, 0.8333, 0.4815], ["Ga", 0.5, 0.0, 0.4815], ["Ga", 0.6667, 0.3333, 0.4815], ["Ga", 0.8333, 0.6667, 0.4815], ["Ga", 0.8333, 0.1667, 0.4815], ["N", 0.1667, 0.6667, 0.468], ["N", 0.3333, 1.0, 0.468], ["N", 0.1667, 0.1667, 0.468], ["N", 0.3333, 0.5, 0.468], ["N", 0.5, 0.8333, 0.468], ["N", 0.5, 0.3333, 0.468], ["N", 0.6667, 0.6667, 0.468], ["N", 0.8333, 1.0, 0.468], ["N", 0.6667, 0.1667, 0.468], ["N", 0.8333, 0.5, 0.468], ["N", 0.0, 0.8333, 0.468], ["N", 1.0, 0.3333, 0.468], ["Ga", 0.1667, 0.6667, 0.4268], ["Ga", 0.3333, 1.0, 0.4268], ["Ga", 0.1667, 0.1667, 0.4268], ["Ga", 0.3333, 0.5, 0.4268], ["Ga", 0.5, 0.8333, 0.4268], ["Ga", 0.5, 0.3333, 0.4268], ["Ga", 0.6667, 0.6667, 0.4268], ["Ga", 0.8333, 1.0, 0.4268], ["Ga", 0.6667, 0.1667, 0.4268], ["Ga", 0.8333, 0.5, 0.4268], ["Ga", 0.0, 0.8333, 0.4268], ["Ga", 1.0, 0.3333, 0.4268], ["N", 0.0, 0.5, 0.4133], ["N", 0.1667, 0.8333, 0.4133], ["N", 0.0, 0.0, 0.4133], ["N", 0.1667, 0.3333, 0.4133], ["N", 0.3333, 0.6667, 0.4133], ["N", 0.3333, 0.1667, 0.4133], ["N", 0.5, 0.5, 0.4133], ["N", 0.6667, 0.8333, 0.4133], ["N", 0.5, 0.0, 0.4133], ["N", 0.6667, 0.3333, 0.4133], ["N", 0.8333, 0.6667, 0.4133], ["N", 0.8333, 0.1667, 0.4133], ["Ga", 0.0, 0.5, 0.3721], ["Ga", 0.1667, 0.8333, 0.3721], ["Ga", 0.0, 0.0, 0.3721], ["Ga", 0.1667, 0.3333, 0.3721], ["Ga", 0.3333, 0.6667, 0.3721], ["Ga", 0.3333, 0.1667, 0.3721], ["Ga", 0.5, 0.5, 0.3721], ["Ga", 0.6667, 0.8333, 0.3721], ["Ga", 0.5, 0.0, 0.3721], ["Ga", 0.6667, 0.3333, 0.3721], ["Ga", 0.8333, 0.6667, 0.3721], ["Ga", 0.8333, 0.1667, 0.3721], ["N", 0.1667, 0.6667, 0.3586], ["N", 0.3333, 1.0, 0.3586], ["N", 0.1667, 0.1667, 0.3586], ["N", 0.3333, 0.5, 0.3586], ["N", 0.5, 0.8333, 0.3586], ["N", 0.5, 0.3333, 0.3586], ["N", 0.6667, 0.6667, 0.3586], ["N", 0.8333, 1.0, 0.3586], ["N", 0.6667, 0.1667, 0.3586], ["N", 0.8333, 0.5, 0.3586], ["N", 0.0, 0.8333, 0.3586], ["N", 1.0, 0.3333, 0.3586], ["H", 0.3333, 1.0, 0.3371], ["H", 0.1667, 0.1667, 0.3371], ["H", 0.3333, 0.5, 0.3371], ["H", 0.5, 0.8333, 0.3371], ["H", 0.6667, 0.6667, 0.3371], ["H", 0.6667, 0.1667, 0.3371], ["H", 0.8333, 0.5, 0.3371], ["H", 0.0, 0.8333, 0.3371], ["H", 1.0, 0.3333, 0.3371], ["Ga", 0.9915, 0.5046, 0.9967], ["Ga", 0.1671, 0.8393, 0.0022], ["Ga", 0.0001, 0.0072, 0.0005], ["Ga", 0.1692, 0.3367, 0.0025], ["Ga", 0.3299, 0.6689, 0.0029], ["Ga", 0.3275, 0.1662, 0.9992], ["Ga", 0.5038, 0.5053, 0.9977], ["Ga", 0.6738, 0.8362, 0.996], ["Ga", 0.4967, 0.0002, 0.9981], ["Ga", 0.6625, 0.3338, 0.0001], ["Ga", 0.834, 0.6738, 0.0019], ["Ga", 0.8311, 0.1689, 0.0004], ["N", 0.1584, 0.6659, 0.0137], ["N", 0.3351, 0.0034, 0.0139], ["N", 0.164, 0.1681, 0.0155], ["N", 0.3368, 0.5047, 0.0134], ["N", 0.5036, 0.8355, 0.0119], ["N", 0.4958, 0.3344, 0.0124], ["N", 0.6679, 0.6728, 0.0137], ["N", 0.8325, 0.0027, 0.0131], ["N", 0.6639, 0.1671, 0.0136], ["N", 0.8296, 0.5028, 0.0132], ["N", 0.0007, 0.8414, 0.0142], ["N", 0.9993, 0.3409, 0.0114], ["Ga", 0.1643, 0.6657, 0.0548], ["Ga", 0.3346, 0.0012, 0.0546], ["Ga", 0.1664, 0.1659, 0.0555], ["Ga", 0.3351, 0.5006, 0.0547], ["Ga", 0.5024, 0.835, 0.0537], ["Ga", 0.4991, 0.3336, 0.0538], ["Ga", 0.6662, 0.6679, 0.0543], ["Ga", 0.8327, 0.9994, 0.0543], ["Ga", 0.6656, 0.1662, 0.0544], ["Ga", 0.833, 0.5001, 0.0544], ["Ga", 0.0001, 0.8349, 0.0551], ["Ga", 0.9995, 0.3349, 0.0539], ["N", 0.0, 0.5, 0.0682], ["N", 0.1667, 0.8333, 0.0682], ["N", 0.0, 0.0, 0.0682], ["N", 0.1667, 0.3333, 0.0682], ["N", 0.3333, 0.6667, 0.0682], ["N", 0.3333, 0.1667, 0.0682], ["N", 0.5, 0.5, 0.0682], ["N", 0.6667, 0.8333, 0.0682], ["N", 0.5, 0.0, 0.0682], ["N", 0.6667, 0.3333, 0.0682], ["N", 0.8333, 0.6667, 0.0682], ["N", 0.8333, 0.1667, 0.0682], ["Ga", 0.0, 0.5, 0.1094], ["Ga", 0.1667, 0.8333, 0.1094], ["Ga", 0.0, 0.0, 0.1094], ["Ga", 0.1667, 0.3333, 0.1094], ["Ga", 0.3333, 0.6667, 0.1094], ["Ga", 0.3333, 0.1667, 0.1094], ["Ga", 0.5, 0.5, 0.1094], ["Ga", 0.6667, 0.8333, 0.1094], ["Ga", 0.5, 0.0, 0.1094], ["Ga", 0.6667, 0.3333, 0.1094], ["Ga", 0.8333, 0.6667, 0.1094], ["Ga", 0.8333, 0.1667, 0.1094], ["N", 0.1667, 0.6667, 0.1229], ["N", 0.3333, 1.0, 0.1229], ["N", 0.1667, 0.1667, 0.1229], ["N", 0.3333, 0.5, 0.1229], ["N", 0.5, 0.8333, 0.1229], ["N", 0.5, 0.3333, 0.1229], ["N", 0.6667, 0.6667, 0.1229], ["N", 0.8333, 1.0, 0.1229], ["N", 0.6667, 0.1667, 0.1229], ["N", 0.8333, 0.5, 0.1229], ["N", 0.0, 0.8333, 0.1229], ["N", 1.0, 0.3333, 0.1229], ["Ga", 0.1667, 0.6667, 0.1641], ["Ga", 0.3333, 1.0, 0.1641], ["Ga", 0.1667, 0.1667, 0.1641], ["Ga", 0.3333, 0.5, 0.1641], ["Ga", 0.5, 0.8333, 0.1641], ["Ga", 0.5, 0.3333, 0.1641], ["Ga", 0.6667, 0.6667, 0.1641], ["Ga", 0.8333, 1.0, 0.1641], ["Ga", 0.6667, 0.1667, 0.1641], ["Ga", 0.8333, 0.5, 0.1641], ["Ga", 0.0, 0.8333, 0.1641], ["Ga", 1.0, 0.3333, 0.1641], ["N", 0.0, 0.5, 0.1776], ["N", 0.1667, 0.8333, 0.1776], ["N", 0.0, 0.0, 0.1776], ["N", 0.1667, 0.3333, 0.1776], ["N", 0.3333, 0.6667, 0.1776], ["N", 0.3333, 0.1667, 0.1776], ["N", 0.5, 0.5, 0.1776], ["N", 0.6667, 0.8333, 0.1776], ["N", 0.5, 0.0, 0.1776], ["N", 0.6667, 0.3333, 0.1776], ["N", 0.8333, 0.6667, 0.1776], ["N", 0.8333, 0.1667, 0.1776], ["Ga", 0.0, 0.5, 0.2188], ["Ga", 0.1667, 0.8333, 0.2188], ["Ga", 0.0, 0.0, 0.2188], ["Ga", 0.1667, 0.3333, 0.2188], ["Ga", 0.3333, 0.6667, 0.2188], ["Ga", 0.3333, 0.1667, 0.2188], ["Ga", 0.5, 0.5, 0.2188], ["Ga", 0.6667, 0.8333, 0.2188], ["Ga", 0.5, 0.0, 0.2188], ["Ga", 0.6667, 0.3333, 0.2188], ["Ga", 0.8333, 0.6667, 0.2188], ["Ga", 0.8333, 0.1667, 0.2188], ["N", 0.1667, 0.6667, 0.2323], ["N", 0.3333, 1.0, 0.2323], ["N", 0.1667, 0.1667, 0.2323], ["N", 0.3333, 0.5, 0.2323], ["N", 0.5, 0.8333, 0.2323], ["N", 0.5, 0.3333, 0.2323], ["N", 0.6667, 0.6667, 0.2323], ["N", 0.8333, 1.0, 0.2323], ["N", 0.6667, 0.1667, 0.2323], ["N", 0.8333, 0.5, 0.2323], ["N", 0.0, 0.8333, 0.2323], ["N", 1.0, 0.3333, 0.2323], ["H", 0.3333, 1.0, 0.2537], ["H", 0.1667, 0.1667, 0.2537], ["H", 0.3333, 0.5, 0.2537], ["H", 0.5, 0.8333, 0.2537], ["H", 0.6667, 0.6667, 0.2537], ["H", 0.6667, 0.1667, 0.2537], ["H", 0.8333, 0.5, 0.2537], ["H", 0.0, 0.8333, 0.2537], ["H", 1.0, 0.3333, 0.2537], ["Al", 0.7867, 0.4254, 0.9339], ["N", 0.5764, 0.7828, 0.8062], ["O", 0.2811, 0.8058, 0.9229], ["O", 0.9783, 0.762, 0.7985], ["P", 0.409, 0.1072, 0.7404], ["Al", 0.6449, 0.5677, 0.6543], ["O", 0.7248, 0.2623, 0.9149], ["O", 0.2028, 0.66, 0.8769], ["Al", 0.6367, 0.407, 0.7127], ["O", 0.0083, 0.7711, 0.8617], ["Al", 0.7753, 0.6972, 0.7446], ["O", 0.9073, 0.1304, 0.9021], ["Al", 0.8424, 0.0421, 0.9382], ["O", 0.4283, 0.2828, 0.9067], ["O", 0.8029, 0.9856, 0.7875], ["O", 0.8056, 0.2489, 0.8604], ["O", 0.819, 0.8394, 0.8266], ["N", 0.8154, 0.4135, 0.7179], ["O", 0.0087, 0.0036, 0.6326], ["O", 0.0066, 0.0607, 0.9598], ["Al", 0.9734, 0.7242, 0.6569], ["P", 0.1704, 0.1783, 0.9511], ["Al", 0.9842, 0.8444, 0.8306], ["Al", 0.0851, 0.2216, 0.8882], ["O", 0.3237, 0.9027, 0.8615], ["O", 0.5822, 0.2725, 0.6264], ["O", 0.0995, 0.7412, 0.6302], ["N", 0.3997, 0.8066, 0.7708], ["O", 0.5521, 0.5353, 0.961], ["O", 0.6545, 0.709, 0.6755], ["O", 0.9486, 0.5286, 0.9566], ["N", 0.4882, 0.9959, 0.9574], ["N", 0.4112, 0.0683, 0.7724], ["N", 0.958, 0.4754, 0.8899], ["O", 0.7115, 0.2401, 0.6647], ["Al", 0.4608, 0.5529, 0.7277], ["N", 0.4403, 0.1685, 0.8614], ["O", 0.1708, 0.5441, 0.9236], ["Al", 0.8374, 0.1442, 0.7739], ["O", 0.4407, 0.7134, 0.9237], ["P", 0.4583, 0.033, 0.855], ["O", 0.5901, 0.3275, 0.8105], ["O", 0.3335, 0.7058, 0.625], ["N", 0.9992, 0.4386, 0.8336], ["O", 0.1856, 0.3399, 0.6295], ["O", 0.823, 0.1582, 0.7358], ["Al", 0.1863, 0.8275, 0.8873], ["O", 0.1988, 0.4751, 0.8082], ["N", 0.0727, 0.2326, 0.8393], ["O", 0.0516, 0.1328, 0.7194], ["O", 0.3148, 0.2659, 0.8218], ["Al", 0.3284, 0.329, 0.6448], ["O", 0.58, 0.0351, 0.8703], ["O", 0.6248, 0.5482, 0.7304], ["O", 0.8089, 0.1528, 0.9616], ["O", 0.5382, 0.4637, 0.8607], ["O", 0.5681, 0.0401, 0.6301], ["Al", 0.4868, 0.3298, 0.8367], ["O", 0.4877, 0.4795, 0.6322], ["O", 0.3129, 0.786, 0.6768], ["O", 0.3002, 0.1701, 0.6276], ["N", 0.1719, 0.6488, 0.7202], ["Al", 0.563, 0.1803, 0.7948], ["O", 0.8239, 0.9763, 0.6798], ["N", 0.2696, 0.0117, 0.9056], ["O", 0.8918, 0.1701, 0.6274], ["P", 0.7403, 0.8377, 0.8001], ["O", 0.1563, 0.1997, 0.9205], ["P", 0.2975, 0.6849, 0.9337], ["Al", 0.5594, 0.8759, 0.94], ["Al", 0.6574, 0.1544, 0.9457], ["O", 0.0329, 0.5818, 0.7805], ["Al", 0.8597, 0.3787, 0.6821], ["O", 0.1561, 0.8407, 0.9633], ["N", 0.2753, 0.1258, 0.9608], ["O", 0.1125, 0.0219, 0.8261], ["Al", 0.0053, 0.7085, 0.947], ["P", 0.4789, 0.7328, 0.7804], ["N", 0.9339, 0.6852, 0.7446], ["Al", 0.0304, 0.3252, 0.6458], ["P", 0.0635, 0.3429, 0.8187], ["N", 0.2079, 0.17, 0.8716], ["O", 0.0368, 0.4759, 0.6293], ["O", 0.4646, 0.6137, 0.7626], ["O", 0.3678, 0.9579, 0.7214], ["P", 0.7867, 0.8235, 0.6897], ["O", 0.2112, 0.5431, 0.6725], ["O", 0.1771, 0.8321, 0.7657], ["P", 0.1802, 0.1723, 0.8378], ["Al", 0.1302, 0.5938, 0.812], ["Al", 0.2254, 0.222, 0.7123], ["O", 0.4095, 0.6667, 0.709], ["O", 0.2306, 0.7674, 0.8165], ["Al", 0.572, 0.436, 0.8937], ["Al", 0.7406, 0.1395, 0.8906], ["Al", 0.928, 0.1628, 0.7065], ["O", 0.2895, 0.6679, 0.9652], ["O", 0.9075, 0.8012, 0.6814], ["Al", 0.1676, 0.0625, 0.6527], ["N", 0.7028, 0.8464, 0.9541], ["O", 0.7124, 0.8609, 0.6271], ["Al", 0.978, 0.5884, 0.7177], ["Al", 0.3369, 0.9056, 0.7953], ["O", 0.7723, 0.8243, 0.7215], ["O", 0.0266, 0.7323, 0.9111], ["P", 0.5795, 0.1643, 0.6473], ["O", 0.1983, 0.316, 0.9653], ["O", 0.4802, 0.032, 0.8214], ["N", 0.9646, 0.2947, 0.6809], ["N", 0.556, 0.2291, 0.7293], ["Al", 0.3052, 0.9805, 0.9426], ["O", 0.7489, 0.7441, 0.7775], ["O", 0.7123, 0.2011, 0.7764], ["O", 0.1486, 0.4043, 0.8833], ["O", 0.2388, 0.2169, 0.674], ["O", 0.9819, 0.269, 0.7919], ["Al", 0.2823, 0.7976, 0.7426], ["Al", 0.7283, 0.2532, 0.7395], ["O", 0.9649, 0.5838, 0.678], ["P", 0.0229, 0.7124, 0.7729], ["O", 0.4531, 0.1014, 0.6673], ["Al", 0.183, 0.641, 0.644], ["Al", 0.8474, 0.0045, 0.6419], ["O", 0.2874, 0.122, 0.7297], ["Al", 0.897, 0.6229, 0.8851], ["O", 0.8098, 0.6422, 0.6343], ["N", 0.7358, 0.5496, 0.9137], ["O", 0.8075, 0.4875, 0.8559], ["P", 0.121, 0.5206, 0.8911], ["P", 0.332, 0.1517, 0.8879], ["P", 0.8869, 0.4069, 0.8585], ["Al", 0.6996, 0.665, 0.9451], ["O", 0.6199, 0.44, 0.6778], ["O", 0.6753, 0.3142, 0.9619], ["O", 0.3404, 0.3923, 0.7186], ["O", 0.8595, 0.7105, 0.9628], ["O", 0.1678, 0.9251, 0.6701], ["Al", 0.3248, 0.9487, 0.6838], ["O", 0.6736, 0.0163, 0.9196], ["P", 0.2754, 0.652, 0.696]]}, "definitions": "The barrier for holes is the channel's valence edge less the insulator's, and that for electrons is the insulator's conduction edge less the channel's. By our own rule, the glass's valence edge passes over one filled level for every 20 anions, which in oxides usually puts it 0.2 to 0.7 eV under the highest, and with nitrogen can put it further. Its conduction edge passes over up to as many empty levels that are spread over fewer than ten atoms.", "run_times": ["r²SCAN and HSE06 on the channel's crystal (4 atoms): 11 s on 16 vCPUs (Intel Xeon).", "melt, quench and vibrations of the glass with PET-MAD, 6 runs (124 atoms): 2,501 to 3,878 s each on 4 vCPUs (AMD EPYC).", "r²SCAN relaxation of the glass in the DFT code, with no result: 490 s on 16 vCPUs (AMD EPYC).", "r²SCAN relaxation of the glass in the DFT code, 5 runs (124 atoms): 137 to 639 s each on 16 vCPUs (AMD EPYC, Intel Xeon).", "levels of the glass in the DFT code, once with HSE06 and twice with dielectric-dependent PBE0, 5 runs (124 atoms): 275 to 409 s each on 16 vCPUs (AMD EPYC, Intel Xeon).", "melt and quench of the insulator on the channel with PET-MAD, 10 runs (308 atoms): 1,383 to 1,779 s each on 16 vCPUs (AMD EPYC, Intel Xeon).", "r²SCAN relaxation of the stack in the DFT code, 10 runs (398 atoms): 393 to 882 s each on 16 vCPUs (AMD EPYC, Intel Xeon)."]}